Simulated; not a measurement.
{"formula": "Na3BiO3", "space_group": "I-43m", "property": "Seebeck coefficient against doping and temperature", "of": {"carriers": "electrons"}, "method": {"name": "Boltzmann equation at a constant relaxation time, on r²SCAN's bands with spin–orbit coupling", "program": "The DFT code and BoltzTraP2 26.3.1", "known_error": "In our only tests with gaps over 1 eV in r²SCAN, on three oxides and TiCoSb, whose gaps reach 2.2 eV, it fell short of all 14 measured coefficients, typically by a third."}, "notes": ["BoltzTraP2 interpolated the bands from 23 k-points that symmetry leaves distinct, and misses further points near the edges by about 2 meV.", "Each mass is that of one parabolic band with as many electrons and the same conductivity or Seebeck coefficient.", "While one sign of carrier conducts, the coefficient depends on how the relaxation time changes with energy, and not on its length. The second set of values has scattering in proportion to the density of states, which in doped crystals missed measurements by more, nearly always falling short, and sometimes had the wrong sign.", "The highest power factor is sought among the dopings of 10¹⁷ to 10²¹ per cm³ that give the coefficient the carriers' own sign, and leave the Fermi level within 0.5 eV of the gap.", "Doping only moves the Fermi level in the static crystal's bands, which is crude at 10²¹ per cm³. Phonon drag and polarons are left out, and whether the crystal can be so doped or so heated isn't calculated.", "The remaining notes are on the crystal's structure and ground state.", "With spin–orbit coupling a gap in r²SCAN is usually too narrow, so it needn't be nearer the real one than the gap without."], "caution": "Some of these results are doubtful; see the notes after them.", "structure": {"cell": {"a": 9.606}, "sites": [["Na", "24g", 0.1229, 0.1229, 0.4021], ["Bi", "8c", 0.3575, 0.3575, 0.3575], ["O", "24g", 0.1289, 0.1289, 0.6436]], "relaxed_in": "r²SCAN", "starting_structure": "a calculated one from the Materials Project"}, "values": {"net_doping_per_cm3": [1e+18, 1e+19, 1e+20, 1e+21], "seebeck_coefficient_microvolt_per_K": {"300 K": [-729, -531, -332, -124], "600 K": [-751, -552, -353, -145], "900 K": [-774, -576, -377, -175]}, "seebeck_coefficient_with_scattering_by_density_of_states_microvolt_per_K": {"300 K": [-738, -540, -345, -167], "600 K": [-796, -598, -400, -200], "900 K": [-854, -656, -458, -264]}, "conductivity_over_relaxation_time_1e18_per_ohm_m_s": {"300 K": [0.0026, 0.026, 0.26, 2.2], "600 K": [0.0017, 0.017, 0.17, 1.5], "900 K": [0.0013, 0.013, 0.13, 1.1]}, "fermi_level_above_the_conduction_band_bottom_eV": {"300 K": [-0.17, -0.11, -0.05, 0.02], "600 K": [-0.39, -0.27, -0.15, -0.01], "900 K": [-0.61, -0.43, -0.25, -0.05]}, "conductivity_mass_in_electron_masses": {"300 K": [11, 11, 11, 13], "600 K": [17, 17, 17, 19], "900 K": [22, 22, 22, 25]}, "seebeck_mass_in_electron_masses": {"300 K": [6.2, 6.2, 6.1, 4.7], "600 K": [3.7, 3.7, 3.6, 2.9], "900 K": [2.9, 2.9, 2.9, 2.6]}, "highest_power_factor_over_relaxation_time_1e10_W_per_m_K2_s": {"300 K": 4.3, "600 K": 3.5, "900 K": 3.5}, "doping_at_that_power_factor_per_cm3": {"300 K": 4e+20, "600 K": 6e+20, "900 K": 8e+20}, "seebeck_coefficient_at_that_power_factor_microvolt_per_K": {"300 K": -200, "600 K": -199, "900 K": -199}, "gap_of_these_bands_eV": 3.25}, "ground_state": {"method": "r²SCAN", "program": "dft", "energy_above_hull_meV_per_atom": 0, "magnetic_order": "none"}, "notes_on_the_results": {"notes": ["The electrons are so heavy that they may hop rather than move in bands, which the calculation assumes.", "The bands have a gap of 3.25 eV, against a gap of 3.42 eV without spin–orbit coupling.", "Within 0.3 eV of their bottom, the conduction bands have minima at P (2 valleys, 0.01 eV higher), at H (one valley, in one spin–orbit branch, 0.01 eV higher), at H (one valley, shared by 3 bands of one spin, 0.18 eV higher), at H (one valley, in one spin–orbit branch, 0.21 eV higher) and further off at other points. Valleys with a barrier of under 15 meV between them count as one. Where the coupling parts the spins, a valley that is named for a point may lie beside it.", "The remaining notes are on the crystal's structure and ground state.", "Learned potentials relaxed some other structures of this formula and put them higher, and DFT didn't calculate them, so one may still be lower.", "Without spin–orbit coupling, a wide gap in r²SCAN of an oxide of Bi is typically within about 10% of the measured edge of absorption."]}, "run_times": {"this_property": ["r²SCAN+SOC single point with band energies, 2 runs (28 atoms, 3×3×3 k-mesh): 28 s (bands at 10 k-points) and 2.6 min (bands at 53 k-points) on 16 vCPUs (Intel Xeon).", "BoltzTraP2, band interpolation and Boltzmann transport (28 atoms, 50 bands, 23 irreducible k-points): 7 s on 4 vCPUs (AMD EPYC).", "BoltzTraP2, band interpolation and search for valleys (28 atoms, 50 bands, 23 irreducible k-points): 2 s on 4 vCPUs (AMD EPYC).", "Together these used 49 vCPU-minutes."]}}